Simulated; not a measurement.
{"formula": "Si3N4", "space_group": "P6_3/m", "property": "a dopant's or impurity's charge states, levels and formation energy", "of": {"defect": "Ga on Si's site"}, "series": ["Guests on Si's site in Si3N4 (P6_3/m)", "Ga on Si's site in different crystals"], "results": {"r²SCAN": {"method": {"name": "r²SCAN supercell at one k-point, searched from several starting structures in PBEsol, corrected for its size, and set against HSE06's band edges, with the energies of the states that are stable or nearly so from a larger supercell of 168 atoms", "program": "VASP 6.6.1 for the supercells and the alignment of the band edges, and our DFT code for the host's permittivities, gap in HSE06 and competing phases, with our own scripts for the search, the relaxations and the size correction", "known_error": "As it's run here, 23 levels of single acceptors were 0.20 eV from measured ones on average, or 48% of their mean depth, and mostly too deep. It gave no value for 1 more, which may be the harder ones. The tests of the method as it's run here weren't blind: the calculation, and our rules for which values count, were refined after results on those cases had been seen, though nothing was fitted to them. With earlier builds and no larger supercell, a blind test missed our pass mark on 15 acceptors, whose depths were 0.20 eV from measured ones on average (75% of the mean depth), and mostly too large. Formation energies were checked only for 8 interstitial 3d metals in Si, and were 0.43 eV (16%) from measured ones on average, and mostly too low.", "formation_energies": "They are VASP's, all lowered by 0.06 eV, which is our DFT code's difference from it on single points at a charge of −1, each with its own elements. That is because VASP's PAW files here are lighter."}, "values": {"host_band_gap_in_HSE06_eV": 5.77, "stable_charges": [0, -1], "transition_levels": [{"charges": "0/-1", "above_valence_band_eV": 0.9, "below_conduction_band_eV": 4.86}], "formation_energy_with_fermi_level_at_valence_band_top_eV": {"0": 2.31, "-1": 3.22}, "formation_energy_with_fermi_level_in_mid_gap_eV": 0.33, "growth_for_these_energies": {"favours_the_defect": "most", "chemical_potentials_from_elements_at_0_K_eV": {"Ga": -0.27, "Si": -1.6}, "in_equilibrium_with": ["N₂ gas at 1000 K and 1 bar", "solid GaN from the Materials Project"]}, "unpaired_electrons": {"0": 1, "-1": 0}}, "bader_charges": {"method": "Bader's partition of r²SCAN's density in our DFT code, on VASP's structures and spins, in units of e. They are usually much smaller than formal charges.", "by_the_cell's_charge": {"0": {"guest": 1.78, "atom_that_it_replaces": 3.22, "nearest_neighbours": [{"element": "N", "count": 4, "mean_charge": -2.15, "in_the_perfect_crystal": -2.41}]}, "−1": {"guest": 1.78, "atom_that_it_replaces": 3.22, "nearest_neighbours": [{"element": "N", "count": 4, "mean_charge": -2.24, "in_the_perfect_crystal": -2.41}]}}}, "second_code": {"method": "Our DFT code repeated the stable states in r²SCAN as single points on VASP's structures and spins, with its own PAW files and its own energies of the elements. It then searched each for a lower electronic state, with the spin free and the atoms held. The structures, the band edges, any change in a larger supercell and any hydrogen-like estimate are taken from the first calculation, so those aren't checked.", "levels_above_valence_band": {"(0/−1)": {"VASP_eV": 0.9, "dft_eV": 0.89, "difference_as_percent_of_the_gap": -0.2}}, "formation_energy_from_the_elements_in_mid_gap": {"VASP_eV": 1.73, "dft_eV": 1.67, "difference_as_percent": -3.5}, "search_by_charge": {"0": "It found no state more than 0.05 eV lower.", "−1": "It found no state more than 0.05 eV lower."}}, "g0w0": {"method": "Our DFT code ran G₀W₀ from r²SCAN, without spin–orbit coupling, on the host's own cell, with a k-mesh of 5×2×2, and on the defect's closed shells, with the supercell's 84 sites and one k-point. A closed shell's quasiparticle gives the level with the atoms held, and our own code corrects that for the cell's size, taking its charge as a point. VASP's energy of the relaxation that follows is added where an electron leaves, and subtracted where one arrives. A level that takes several electrons at once is the mean of its steps. These levels weren't converged in the cell's size or checked against measurements, and a d or f level can depend strongly on the functional from which G₀W₀ starts.", "host's_gap_eV": 6.63, "levels": {"(0/−1)": {"r²SCAN's_level_as_percent_of_HSE06's_gap": 16, "G₀W₀'s_level_above_its_valence_band_eV": 0.72, "as_percent_of_its_gap": 11, "steps": [{"from_charge": -1, "to_charge": 0, "G₀W₀'s_level_with_the_atoms_held_eV": 0.38, "r²SCAN's_relaxation_energy_eV": 0.33, "change_in_a_larger_supercell_eV": 0.01}]}}}}, "HSE06": {"method": {"name": "HSE06 supercell at one k-point, with the atoms relaxed from where r²SCAN left them after a search in PBEsol, and also from where the other hybrid did, and corrected for its size, with r²SCAN's changes of energy in a larger supercell of 168 atoms", "program": "Our DFT code, after the semilocal runs in VASP 6.6.1, with our own scripts for the search, the relaxations and the size correction", "known_error": "As it's run here, 22 levels of single acceptors were 0.12 eV from measured ones on average, or 29% of their mean depth. It gave no value for 2 more, which may be the harder ones. The tests of the method as it's run here weren't blind: the calculation, and our rules for which values count, were refined after results on those cases had been seen, though nothing was fitted to them."}, "values": {"host_band_gap_eV": 5.77, "stable_charges": [0, -1], "transition_levels": [{"charges": "0/-1", "above_valence_band_eV": 0.65, "below_conduction_band_eV": 5.12}]}}, "DD-RSH-CAM": {"method": {"name": "DD-RSH-CAM supercell at one k-point, with the atoms relaxed from where r²SCAN left them after a search in PBEsol, and also from where the other hybrid did, and corrected for its size, with r²SCAN's changes of energy in a larger supercell of 168 atoms", "program": "Our DFT code, after the semilocal runs in VASP 6.6.1, with our own scripts for the search, the relaxations and the size correction", "known_error": "As it's run here, 20 levels of single acceptors were 0.53 eV from measured ones on average, or 122% of their mean depth, and mostly too deep. We count that as a miss. It gave no value for 4 more, which may be the harder ones. The tests of the method as it's run here weren't blind: the calculation, and our rules for which values count, were refined after results on those cases had been seen, though nothing was fitted to them."}, "values": {"host_band_gap_eV": 6.87, "stable_charges": [0, -1], "further_charges_may_be_stable": true, "transition_levels": [{"charges": "0/-1", "above_valence_band_eV": 1.37, "below_conduction_band_eV": 5.5}]}}}, "formation_energy_from_the_elements_in_mid_gap": {"about": "The guest comes from its element at 0 K, and any atom that it replaces returns to its own, so no compound limits their chemical potentials. The Fermi level is in the middle of HSE06's gap, and each method has its own lowest charge there. The elements have r²SCAN's structures and magnetic orders in each method, but for weak moments and moves worth under 0.05 eV, and any change that r²SCAN found in a larger supercell is added in each. Unless it's noted otherwise, the r²SCAN and rev-vdW-DF2 values are VASP's, shifted by our DFT code's difference from it on single points in r²SCAN. The HSE06 value comes from the same code and supercells as its levels, with no dispersion forces. The rev-vdW-DF2 value comes from single points in VASP on r²SCAN's structures and spins, at each charge within 0.5 eV of the lowest in r²SCAN. HSE06's and rev-vdW-DF2's formation energies haven't been checked against measurements.", "r²SCAN": {"program": "VASP, shifted towards our DFT code", "charge": -1, "energy_eV": 1.67}, "HSE06": {"program": "our DFT code", "charge": -1, "energy_eV": 1.61, "by_charge_with_fermi_level_at_valence_band_top_eV": {"0": 3.85, "−1": 4.5}}, "rev-vdW-DF2": {"program": "VASP, shifted towards our DFT code", "charge": -1, "energy_eV": 1.7}, "agreement": {"on_the_sign": "they agree", "spread_eV": 0.09, "spread_as_percent_of_the_mean_size": 5}}, "explaining_quantities": {"about": "These are for the first supercell, and the charges that came out stable, except those whose energy is only an estimate. Each functional relaxes from the last one's structure, and stops once it's predicted to gain under 8 meV more (16 in r²SCAN, after its first step), so distances may be a few hundredths of an Å off its own minimum, or still the last one's. One k-point can split bonds that should be equal, by as much as 6% for a soft centre in a narrow gap, and so a splitting of that size doesn't show a real distortion. A guest's move off its site may be false too. Orbitals are Kohn–Sham ones at the supercell's one k-point, which misses the band edges, and count from that functional's own valence-band top with no correction for the cell's charge, so they aren't transition levels. The nearest atoms needn't all be bonded.", "host_band_edges_on_r²SCAN's_structure_with_the_mean_potentials_aligned": {"r²SCAN": {"valence_band_top_eV": 0.0, "conduction_band_bottom_eV": 4.98}, "HSE06": {"valence_band_top_eV": -0.69, "conduction_band_bottom_eV": 5.08}}, "host_static_permittivity_in_r²SCAN_principal_values": [7.8, 7.8, 7.8], "r²SCAN": {"moments_and_shares": "within VASP's atomic spheres", "nearest_atoms_of_the_replaced_atom_Å": {"N": [1.73, 1.73, 1.74, 1.74]}, "by_charge": {"0": {"nearest_atoms_Å": {"N": [1.86, 1.86, 1.86, 1.91]}, "guest_off_its_site_Å": 0.06, "largest_move_of_a_host_atom_Å": 0.15, "the_cell's_moment_μB": 1, "moment_on_the_guest_μB": -0.01, "highest_filled_orbital": {"eV": -0.24, "percent_on_the_guest": 0}, "lowest_empty_orbital": {"eV": 0.05, "percent_on_the_guest": 1}}, "-1": {"nearest_atoms_Å": {"N": [1.87, 1.87, 1.87, 1.88]}, "guest_off_its_site_Å": 0.04, "largest_move_of_a_host_atom_Å": 0.15, "the_cell's_moment_μB": 0, "highest_filled_orbital": {"eV": -0.03, "percent_on_the_guest": 1}, "lowest_empty_orbital": {"eV": 5.36, "percent_on_the_guest": 1}}}}, "HSE06": {"moments_and_shares": "Hirshfeld's and Voronoi's, in our DFT code", "nearest_atoms_of_the_replaced_atom_Å": {"N": [1.73, 1.73, 1.74, 1.74]}, "by_charge": {"0": {"nearest_atoms_Å": {"N": [1.85, 1.85, 1.86, 1.95]}, "guest_off_its_site_Å": 0.1, "largest_move_of_a_host_atom_Å": 0.16, "the_cell's_moment_μB": 1, "moment_on_the_guest_μB": 0.01, "highest_filled_orbital": {"eV": -0.28, "percent_on_the_guest": 0}, "lowest_empty_orbital": {"eV": 1.21, "percent_on_the_guest": 1}}, "-1": {"no_atom_moved_in_this_functional": true, "nearest_atoms_Å": {"N": [1.87, 1.87, 1.87, 1.88]}, "guest_off_its_site_Å": 0.04, "largest_move_of_a_host_atom_Å": 0.15, "the_cell's_moment_μB": 0, "highest_filled_orbital": {"eV": -0.07, "percent_on_the_guest": 1}, "lowest_empty_orbital": {"eV": 6.16, "percent_on_the_guest": 0}}}}, "DD-RSH-CAM": {"moments_and_shares": "Hirshfeld's and Voronoi's, in our DFT code", "nearest_atoms_of_the_replaced_atom_Å": {"N": [1.73, 1.74, 1.74, 1.74]}, "by_charge": {"+1": {"is_settled": false, "nearest_atoms_Å": {"N": [1.85, 1.86, 1.86, 1.96]}, "guest_off_its_site_Å": 0.09, "largest_move_of_a_host_atom_Å": 0.18, "the_cell's_moment_μB": 0, "highest_filled_orbital": {"eV": -0.36, "percent_on_the_guest": 0}, "lowest_empty_orbital": {"eV": 2.24, "percent_on_the_guest": 0}}, "0": {"nearest_atoms_Å": {"N": [1.85, 1.85, 1.86, 1.97]}, "guest_off_its_site_Å": 0.11, "largest_move_of_a_host_atom_Å": 0.16, "the_cell's_moment_μB": 1, "moment_on_the_guest_μB": 0.01, "highest_filled_orbital": {"eV": -0.3, "percent_on_the_guest": 0}, "lowest_empty_orbital": {"eV": 2.71, "percent_on_the_guest": 1}}, "-1": {"nearest_atoms_Å": {"N": [1.88, 1.88, 1.88, 1.89]}, "guest_off_its_site_Å": 0.04, "largest_move_of_a_host_atom_Å": 0.16, "the_cell's_moment_μB": 0, "highest_filled_orbital": {"eV": -0.08, "percent_on_the_guest": 1}, "lowest_empty_orbital": {"eV": 7.28, "percent_on_the_guest": 0}}}}}, "structure": {"host": {"relaxed_in": "r²SCAN", "relaxed_by": "our DFT code", "cell": {"a": 7.606, "c": 2.906}, "sites": [["Si", "6h", 0.1754, 0.406, 0.25], ["N", "2c", "1/3", "2/3", 0.25], ["N", "6h", 0.3303, 0.2991, 0.25]], "starting_structure": "a measured one from the Crystallography Open Database"}, "defect_in_r²SCAN": {"supercell_vectors_Å": [[3.803, -6.587, 5.812], [-7.606, 0.0, 5.812], [-3.803, -6.587, -5.812]], "the_16_nearest_atoms_from_the_guest_by_charge_Å": {"0": [["N", -0.85, -0.49, 1.57], ["N", -0.85, -0.48, -1.58], ["N", 1.73, -0.69, 0.0], ["N", 0.26, 1.9, 0.0], ["Si", 0.03, 0.02, -2.91], ["Si", 0.03, 0.01, 2.92], ["Si", -2.2, -1.49, 1.47], ["Si", -2.2, -1.49, -1.48], ["Si", 2.48, -1.11, 1.45], ["Si", 2.48, -1.12, -1.45], ["Si", -1.18, 2.85, 0.0], ["N", -2.54, 1.77, 0.0], ["Si", 1.88, 2.49, 0.0], ["N", -2.16, -2.42, -0.01], ["N", 0.25, 1.76, -2.85], ["N", 0.24, 1.75, 2.86]], "-1": [["N", 0.26, 1.85, 0.0], ["N", -0.84, -0.54, 1.58], ["N", -0.85, -0.53, -1.58], ["N", 1.72, -0.74, 0.0], ["Si", 0.03, -0.02, -2.92], ["Si", 0.03, -0.03, 2.92], ["Si", -1.14, 2.79, 0.0], ["Si", 1.84, 2.42, 0.0], ["Si", -2.2, -1.53, 1.47], ["Si", -2.2, -1.53, -1.48], ["N", -2.53, 1.73, 0.0], ["Si", 2.48, -1.16, 1.45], ["Si", 2.48, -1.16, -1.45], ["N", -2.16, -2.47, 0.0], ["N", 0.25, 1.71, -2.91], ["N", 0.24, 1.7, 2.92]]}}}, "notes": {"on all the methods": ["Charges from +1 to −3 were calculated, in a supercell of 84 atoms whose images lie 9.6 Å apart. There, at one mean-value k-point, away from Γ, VASP relaxed 35 defect structures with PBEsol, and then, with r²SCAN, the best at each charge that the defect held. A relaxation stops, often at its first step in the second functional, once it is predicted to gain under 4 meV more in the first or 8 meV in the second (16 after its first step), and that gain is counted. One that runs out of steps may have up to 50 meV left. The size correction (after Kumagai and Oba) uses a static permittivity of 7.7 to 7.8 by axis. Of the structures in PBEsol, 8 began from random distortions, at charges of 0 and −1. Where PBEsol left other forms near the best there, the lowest few were relaxed in r²SCAN too. Last, three in PBEsol began from the best structure of a nearby charge. That stage found no clearly lower state that is counted.", "Only the nearest neighbours are listed, so longer bonds may be left out.", "Every value leaves out spin–orbit coupling, which in r²SCAN hardly changes the host's gap.", "The host was relaxed with its symmetry kept. On a coarser k-mesh that both codes took, VASP's gap with the supercell's PAW files differs from our DFT code's in HSE06 by −0.003 eV (−0.1%), and in DD-RSH-CAM by +0.005 eV (+0.1%).", "DD-RSH-CAM's share of exact exchange comes from the electronic permittivity in r²SCAN, and wasn't made self-consistent. Fitted to the screening in the random-phase approximation on r²SCAN's bands, its inverse range is 1.46 Å⁻¹.", "The search can still miss a lower structure. In 91 settled defects of a random sample, twelve further random starting structures at each charge that they held lowered the least energy at some Fermi level by over 0.1 eV in 11, in r²SCAN's first supercell. The median of those falls was 0.4 eV (17% of the gap), and the largest 1.9 eV. Counting unstable charges too, 27 of 424 states fell by over 0.1 eV. This record's values include no such further random structures.", "To scale any error here, 0.1 eV is 1.7% of this crystal's gap in HSE06. The tests and other runs of ours that the methods' notes cite mostly used earlier builds of the programs."], "on r²SCAN": ["Aligned by the mean electrostatic potential, HSE06's valence-band top lies 0.69 eV below r²SCAN's, and its conduction-band bottom 0.10 eV above r²SCAN's, whose gap is 4.98 eV with the supercell's settings. Unless it is said below, a deep level stays put while those edges move, so its depth changes by that edge's shift.", "With r²SCAN, VASP also relaxed the states that are stable or nearly so in a larger supercell, of 168 atoms whose images lie 13.2 Å apart, and corrected them likewise. That changed their energies by −0.02 eV at 0, 0.00 eV at 0 with the hole trapped and −0.01 eV at −1. The results include those changes, while the structures and the relaxation that follows a capture are the first cell's. Any other charge takes the change of the nearest one that was repeated without a trapped carrier. Counting from the valence-band top, the first cell alone gave (0/−1) at 0.90 eV.", "At a charge of −1, it has 4 N at 1.87 Å, where Si had 4 N at 1.73 Å. At a charge of 0, with one unpaired electron and 44% of the atoms' spin on one N, it has 4 N at 1.86 to 1.91 Å, where Si had 4 N at 1.73 Å.", "The following capture's numbers are only for information, and aren't settled, since its level may in truth be shallow. At a charge of 0 the defect can capture an electron from the conduction-band bottom, which frees 4.86 eV. The atoms then move, by 0.7 amu^½ Å in mass-weighted distance, and give 0.48 eV to phonons, so the emission peaks at 4.39 eV. Of that relaxation, 0.21 eV is the correction for the cell's size, mostly for the ions' polarisation beyond it. The motion and its forces are only those within the cell. By the forces that set off that motion, the phonons' mean energy is 92 meV, and so the Huang–Rhys factor is 5.2. That makes the band 0.49 eV wide at half its height in the cold, and 0.51 eV at 300 K. The two states' parabolas cross 10.1 eV up, which is the classical barrier to capture without light. Any error in HSE06's gap passes into these energies.", "With the Fermi level at the valence-band top, the formation energy is 3.56 eV at a charge of +1, 10.12 eV at −2 and 15.80 eV at −3. By these runs those charges are never stable, and in a larger cell the defect may not keep them.", "N₂ is taken as no richer than at 1000 K and 1 bar, and all else is at 0 K. With the Fermi level less than 2.55 eV below the conduction-band bottom its energy is below zero, so it would form until it had pushed the Fermi level back.", "The depth of the level (0/−1) is nearly all the valence-band top's move to HSE06's and the size correction, so it may in truth be shallow. HSE06 often makes so wide a gap too narrow, by a few tenths of an eV or, in the widest, by over 2 eV, so levels may lie further from one edge or both than is given, and one just inside the true gap may be missed. The edges' error also passes into the formation energies of charged states, and of those with a shallow or localised carrier.", "The chemical potentials rest on energies at 0 K in r²SCAN, by our DFT code, of the elements, the host and any competing phases, each relaxed within its symmetry and searched for lower magnetic states in small cells. Those phases were picked from lists of known and predicted crystals by earlier calculations and learned potentials' estimates, so one may have been missed. Unmeasured cells that seem to be only the host with a little of the guest weren't counted."], "on HSE06": ["Our DFT code then relaxed the perfect cell and seven of the defect's structures in HSE06, on the same lattice. The perfect cell's atoms hardly moved. The valence-band top and the gap of 5.77 eV are HSE06's by our DFT code for the crystal's own cell, whose atoms were relaxed likewise, but on a k-mesh and with its symmetry kept. That hardly changed the gap.", "At each structure's end our DFT code searched for a lower electronic state, with the net spin free. The atoms were held in that search, so it can miss a state that is lower only once they have moved. At a charge of +1 the state that counts is that search's, with opposed moments and no net spin, and lies 0.70 eV below the state with no net spin from which the search began, which is part of its gain on relaxing.", "At a charge of +1 the defect was also relaxed from the structure and spin that it has in DD-RSH-CAM, which gave no clearly lower state that it holds tightly.", "With r²SCAN, VASP also relaxed the states that are stable or nearly so in a larger supercell, of 168 atoms whose images lie 13.2 Å apart, and corrected them likewise. That changed their energies by −0.02 eV at 0 and −0.01 eV at −1. HSE06 wasn't run in that cell, and its energies at those charges are given the same changes. Any other charge takes the change of the nearest one that was repeated without a trapped carrier. Where its own hole is spread and not trapped, that state takes the change of the one without it.", "No positive state was found to be stable in the gap (though the crossing (+1/0) lies only 0.12 eV inside the valence band).", "Counting from the valence-band top, the study from r²SCAN's energies, in the same gap, has (0/−1) at 0.90 eV.", "At a charge of −1, it has 4 N at 1.87 Å, where Si had 4 N at 1.73 Å. At a charge of 0, with one unpaired electron and 60% of the atoms' spin on one N, it has 4 N at 1.85 to 1.95 Å, where Si had 4 N at 1.73 Å.", "The defect's own relaxation in HSE06 gained 0.72 eV at +1, 0.08 eV at 0, 0.00 eV at −1, 0.01 eV at −2 and 0.02 eV at −3.", "Of that relaxation, 0.24 eV is the correction for the cell's size, mostly for the ions' polarisation beyond it. The motion and its forces are only those within the cell. By the forces that set off that motion, the phonons' mean energy is 85 meV, and so the Huang–Rhys factor is 10. That makes the band 0.65 eV wide at half its height in the cold, and 0.67 eV at 300 K. The two states' parabolas cross 5.0 eV up, which is the classical barrier to capture without light. Any error in HSE06's gap passes into these energies. Stiff modes rule the phonons' mean energy, so the Huang–Rhys factor is a lower bound. This hybrid's light, as it's calculated here, wasn't checked against measurement.", "HSE06 often makes so wide a gap too narrow, by a few tenths of an eV or, in the widest, by over 2 eV, so levels may lie further from one edge or both than is given, and one just inside the true gap may be missed.", "The search can miss holes that are trapped on separate anions, and the hybrid was given a further start for them only where its notes say so, on one choice of atoms. So a state with several holes may lie lower than any here, by some tenths of an eV or more, which would move or add levels on the valence band's side."], "on DD-RSH-CAM": ["Our DFT code then relaxed the perfect cell and seven of the defect's structures in DD-RSH-CAM, on the same lattice. The perfect cell's atoms moved by up to 0.01 Å, which gained 0.00 eV, and the defect's structures were given the same moves beforehand. The valence-band top and the gap of 6.87 eV are DD-RSH-CAM's by our DFT code for the crystal's own cell, whose atoms were relaxed likewise, but on a k-mesh and with its symmetry kept. That hardly changed the gap. DD-RSH-CAM's share of exact exchange falls from 100% at short range to 25% at long range, which is the inverse of the crystal's electronic permittivity, and is half way between at 0.3 Å.", "A charge of +1 isn't counted, since its last carriers may belong to the host, and stay near the defect only in so small a cell. But it may be a real state of the defect.", "At each structure's end our DFT code searched for a lower electronic state, with the net spin free. The atoms were held in that search, so it can miss a state that is lower only once they have moved. For the states that count it found none more than 0.03 eV lower.", "At a charge of +1 the defect was also relaxed from the structure and spin that it has in HSE06, which gave the state that counts, whose gain on relaxing is from there.", "With r²SCAN, VASP also relaxed the states that are stable or nearly so in a larger supercell, of 168 atoms whose images lie 13.2 Å apart, and corrected them likewise. That changed their energies by −0.02 eV at 0 and −0.01 eV at −1. DD-RSH-CAM wasn't run in that cell, and its energies at those charges are given the same changes. Any other charge takes the change of the nearest one that was repeated without a trapped carrier. Where its own hole is spread and not trapped, that state takes the change of the one without it.", "As the Fermi level rises through the gap, the defect's charge seems to go from +1 to 0, then −1. (+1/0) isn't settled, and came out 0.51 eV above the valence-band top and 6.37 eV below the conduction-band bottom. (0/−1) lies 1.37 eV above the valence-band top and 5.50 eV below the conduction-band bottom.", "Counting from the valence-band top, the study from r²SCAN's energies, in HSE06's gap of 5.8 eV, has (0/−1) at 0.90 eV. That puts (0/−1) 4.86 eV below HSE06's conduction-band bottom.", "At a charge of −1, it has 4 N at 1.88 Å, where Si had 4 N at 1.73 Å. At a charge of 0, with one unpaired electron and 68% of the atoms' spin on one N, it has 4 N at 1.85 to 1.97 Å, where Si had 4 N at 1.73 Å. At a charge of +1, it has 4 N at 1.85 to 1.96 Å, where Si had 4 N at 1.73 Å.", "At a charge of −3 it can rearrange, but the best such structure that was found misses being stable by 0.24 eV where it comes nearest: it has 4 N at 1.93 to 2.32 Å, where Si had 4 N at 1.73 Å, and lies 0.3 Å off the site, and one N atom has moved 1.1 Å away from the defect's site.", "The defect's own relaxation in DD-RSH-CAM gained 0.04 eV at +1, 0.13 eV at 0, 0.01 eV at −1, 0.01 eV at −2 and 0.04 eV at −3.", "At a charge of 0 the defect can capture an electron from the conduction-band bottom, which frees 5.50 eV. Of that relaxation, 0.23 eV is the correction for the cell's size, mostly for the ions' polarisation beyond it. The motion and its forces are only those within the cell. By the forces that set off that motion, the phonons' mean energy is 85 meV, and so the Huang–Rhys factor is 12. That makes the band 0.69 eV wide at half its height in the cold, and 0.72 eV at 300 K. The two states' parabolas cross 5.0 eV up, which is the classical barrier to capture without light. Any error in DD-RSH-CAM's gap passes into these energies. Stiff modes rule the phonons' mean energy, so the Huang–Rhys factor is a lower bound. This hybrid's light, as it's calculated here, wasn't checked against measurement.", "The search can miss holes that are trapped on separate anions, and the hybrid was given a further start for them only where its notes say so, on one choice of atoms. So a state with several holes may lie lower than any here, by some tenths of an eV or more, which would move or add levels on the valence band's side.", "This Ga has no valence electron left to give once the defect's charge is −1, so at +1 the further holes are on the host's atoms."]}, "run_times": ["HSE06 single point, with a search for lower states, in our DFT code (84 atoms): 217 s on 8 vCPUs (AMD EPYC).", "HSE06 relaxation, with a search for lower states, in our DFT code, 7 runs (84 atoms): 79 to 1,220 s each on 8 vCPUs (AMD EPYC, Intel Xeon).", "HSE06 band edges of the host in our DFT code (14 atoms): 9 s on 16 vCPUs (AMD EPYC).", "HSE06 relaxation of the host's own cell in our DFT code (14 atoms): 15 s on 8 vCPUs (AMD EPYC).", "HSE06 band edges of the host in our DFT code (14 atoms): 36 s on 8 vCPUs (Intel Xeon).", "DD-RSH-CAM single point, with a search for lower states, in our DFT code (84 atoms): 264 s on 8 vCPUs (AMD EPYC).", "DD-RSH-CAM relaxation, with a search for lower states, in our DFT code, 7 runs (84 atoms): 142 to 1,151 s each on 8 vCPUs (AMD EPYC).", "DD-RSH-CAM band edges of the host in our DFT code (14 atoms): 12 s on 16 vCPUs (AMD EPYC).", "DD-RSH-CAM relaxation of the host's own cell in our DFT code (14 atoms): 55 s on 8 vCPUs (Intel Xeon).", "DD-RSH-CAM band edges of the host in our DFT code (14 atoms): 49 s on 8 vCPUs (Intel Xeon).", "HSE06 relaxation, with a search for lower states, in our DFT code (84 atoms): 18 s on one H200.", "HSE06 single point, with a search for lower states, in our DFT code (84 atoms): 9 s on one H200.", "DD-RSH-CAM relaxation, with a search for lower states, in our DFT code (84 atoms): 24 s on one H200.", "DD-RSH-CAM single point, with a search for lower states, in our DFT code (84 atoms): 10 s on one H200.", "HSE06 single point of a reference in our DFT code, 2 runs (2 to 4 atoms): 13 to 38 s each on 8 vCPUs (AMD EPYC).", "r²SCAN single point, with a search for lower states, in our DFT code, 3 runs (84 atoms): 31 to 76 s each on 8 vCPUs (AMD EPYC, Intel Xeon).", "r²SCAN single point of a reference in our DFT code, 2 runs (2 to 4 atoms): 3 to 4 s each on 8 vCPUs (AMD EPYC).", "G₀W₀ of the host in our DFT code (14 atoms): 8 s on 16 vCPUs (AMD EPYC).", "G₀W₀ of a doped supercell in our DFT code (84 atoms): 55 s on 16 vCPUs (AMD EPYC)."]}